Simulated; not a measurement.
{"formula": "PdInGe", "space_group": "F-43m", "property": "relaxed structure and formation energy", "method": {"name": "r²SCAN", "program": "dft", "known_error": "On alloys and other crystals with few anions or none in our tests, it missed measured formation enthalpies by 0.05 eV per atom and volumes by 1.5% on average. Its competing phases and elements may have used any of our builds. Put on one zero, their energies agreed within 0.13 meV per atom in nine of ten, but about one magnetic run in fifty ended in another state."}, "notes": ["A learned potential took the relaxation's first steps, and DFT finished it. No distortion of lower symmetry was looked for, except any that an order of spins or orbitals brings, so the crystal may be unstable against one.", "The hull is built from a list of measured and predicted phases of these elements, in the same method. Most of those were relaxed by a learned potential and then loosely by DFT, which in a few left the potential's cell as it was.", "In our tests the cohesive energies of 22 transition metals missed by 0.4 eV per atom on average, and a compound carries its elements' errors in proportion.", "The states at the Fermi level are averaged over about 0.1 eV.", "The formation energy is relative to fcc Pd (ferromagnetic in r²SCAN, unlike the real metal; the moments lower that metal by about 10 meV per Pd atom), tetragonal In and diamond Ge.", "Our list of phases has no other structure of this formula, so none was compared."], "values": {"formation_energy_eV_per_atom": -0.301, "energy_above_hull_meV_per_atom": 100, "cohesive_energy_eV_per_atom": 3.76, "band_gap_eV": 0.0, "states_at_fermi_level_per_eV_per_atom": 0.32, "unenhanced_sommerfeld_coefficient_mJ_per_K2_per_mol_of_atoms": 0.75, "density_g_per_cm3": 8.16, "volume_Å3_per_atom": 19.93, "magnetic_order": "none", "dimensions_of_bonding": 3, "is_polar": false, "nearest_neighbours_Å": {"Pd–Ge": 2.69, "Pd–In": 2.69}, "neighbours": {"Pd": "4 In at 2.69 Å and 4 Ge at 2.69 Å", "In": "4 Pd at 2.69 Å and 6 Ge at 3.10 Å", "Ge": "4 Pd at 2.69 Å and 6 In at 3.10 Å"}, "lowest_mixture_of_other_formulas": [{"formula": "Pd2In3", "space_group": "P-3m1", "share_of_atoms": 0.556, "formation_energy_eV_per_atom": -0.556, "structure_is_from": "the Materials Project"}, {"formula": "PdGe", "space_group": "Pnma", "share_of_atoms": 0.222, "formation_energy_eV_per_atom": -0.418, "structure_is_from": "the Materials Project"}, {"formula": "Ge", "share_of_atoms": 0.222}], "energy_above_that_mixture_meV_per_atom": 100}, "structure": {"cell": {"a": 6.207}, "sites": [["Pd", "4a", 0, 0, 0], ["In", "4c", 0.25, 0.25, 0.25], ["Ge", "4d", 0.75, 0.75, 0.75]], "relaxed_in": "r²SCAN", "before_relaxation": {"source": "a calculated one from the Open Quantum Materials Database", "space_group": "F-43m", "cell": {"a": 6.281}, "sites": [["Pd", "4a", 0, 0, 0], ["In", "4c", 0.25, 0.25, 0.25], ["Ge", "4d", 0.75, 0.75, 0.75]]}}, "notes_on_the_results": {"notes": ["No lower state came from starting with parallel spins."]}, "run_times": {"relaxation_and_ground_state": ["The learned potential PET-MAD, first guess at the structure, which DFT may not use (3 atoms): 12 s on 4 vCPUs (AMD EPYC).", "r²SCAN single point, 4 runs (3 atoms): from 6 s (8×8×8 k-mesh, light settings) to 8 s (8×8×8 k-mesh, spin-polarised, light settings) on 4 vCPUs, summing to 28 s.", "r²SCAN relaxation, 2 runs (3 atoms): 11 s (9×9×9 k-mesh, 5 steps) and 14 s (15×15×15 k-mesh, 4 steps) on 4 vCPUs (AMD EPYC).", "r²SCAN single point with band energies (3 atoms, 9×9×9 k-mesh, bands at 132 k-points): 11 s on 4 vCPUs (AMD EPYC).", "Together these used 5.1 vCPU-minutes."]}}